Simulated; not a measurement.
{"formula": "La3MoO6", "space_group": "R-3", "property": "band gap and magnetic moments under pressure", "method": {"name": "r²SCAN+U (U = 2.7 eV on Mo), from cells of slightly less and more volume with the shape and atoms relaxed, at 0 K", "program": "dft", "known_error": "In our tests of r²SCAN on nine mostly stiff crystals without moments, the gap's dE/d ln V was on average 1.0 eV from the measured one and its dE/dP 7 meV per GPa, though a soft crystal's error per GPa can be many times that, and those tests say nothing of a magnet's slopes."}, "notes": ["The remaining notes are on the crystal's structure and ground state.", "The gap in r²SCAN+U may be too narrow, but a U on Mo or W can also open a gap in a crystal that is really a metal.", "r²SCAN+U can choose the wrong magnetic order, or give one to a crystal that really has none."], "caution": "Some of these results are doubtful; see the notes after them.", "structure": {"cell": {"a": 10.1, "c": 11.221}, "sites": [["La", "18f", 0.0417, 0.2668, 0.2], ["Mo", "3a", 0, 0, 0], ["Mo", "3b", 0, 0, 0.5], ["O", "18f", 0.0279, 0.1851, 0.888], ["O", "18f", 0.0325, 0.2049, 0.405]], "relaxed_in": "r²SCAN+U (U = 2.7 eV on Mo)", "starting_structure": "a calculated one from the Alexandria database"}, "values": {"gap_slope_with_pressure_meV_per_GPa": null, "gap_slope_with_log_volume_eV": null, "least_direct_gap_slope_with_log_volume_eV": null, "log_moment_slope_with_log_volume": 0.13, "hydrostatic_bulk_modulus_GPa": 116}, "ground_state": {"method": "r²SCAN+U", "program": "dft", "energy_above_hull_meV_per_atom": 45, "band_gap_eV": 2.95, "magnetic_order": "antiferromagnetic", "kind_of_order_is_decided_in_this_method": false}, "notes_on_the_results": {"notes": ["With 2% less and more volume (steps of 0.02 in ln V), and the shape and atoms relaxed, in the same magnetic order, the pressure changes by +2.29 and −2.34 GPa, which is a bulk modulus of 116 GPa. Each 1% of volume changes a by 0.08% and c by 0.85%.", "The r²SCAN+U gap changes by −76 meV when squeezed and by −26 meV when stretched. Those make no single slope. The squeezed side alone gives a dE/d ln V of 3.80 eV and the stretched side −1.30, and neither counts as a result.", "The least direct gap changes by −87 meV when squeezed and by −28 meV when stretched. Those make no single slope. The squeezed side alone gives a dE/d ln V of 4.35 eV and the stretched side −1.40, and neither counts as a result.", "The integral of the spin density's size, which is 0.31 μB per atom, changes by −0.27% when squeezed and by +0.27% when stretched, so d ln m/d ln V is 0.13.", "The remaining notes are on the crystal's structure and ground state.", "The magnetic order is undecided, since the lowest states are too close to rank with confidence."]}, "run_times": {"this_property": ["r²SCAN+U relaxation in a fixed cell, 11 runs (40 atoms, 60 k-points, spin-polarised): from 77 s (3 steps) to 2.0 min (5 steps) on 16 vCPUs (AMD EPYC), summing to 18 min.", "r²SCAN+U single point with band energies, 3 runs (40 atoms, 60 k-points, bands at 56 k-points, spin-polarised): 89 s to 2.1 min each on 16 vCPUs (AMD EPYC), summing to 5.5 min.", "Together these used 6.3 vCPU-hours."]}}